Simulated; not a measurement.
{"formula": "W2C", "space_group": "Pbcn", "property": "lattice thermal conductivity", "of": {"temperature_K": 600}, "method": {"name": "the phonons' Boltzmann equation with three-phonon, four-phonon and isotope scattering but none by electrons, and wave-like tunnelling between branches, on forces from r²SCAN", "program": "The DFT code, phono3py 4.13 and FourPhonon 1.3, with our own scripts for the force constants", "known_error": "In our test on six metals, against the lattice's part in published calculations that have the electrons' scattering, three came within 15% and three were about 2 to 4 times too high, and four carbides and nitrides that we checked for their high values were 4 to 9 times too high."}, "notes": ["The conductivity is a mean over directions, for the perfect lattice as it is at 0 K, whether or not that survives to this temperature.", "The force constants were fitted to the forces in 118 randomly displaced supercells, without the long-range forces of Born charges, which need a gap.", "In r²SCAN the crystal has no gap, or one of under 0.1 eV. Heat that electrons carry, which is most of a good metal's, is left out, and so is their scattering of phonons. In our test, InAs, InSb and black phosphorus, whose calculated gaps are under 0.1 eV, came within 13% of their measured conductivities. Cu, TiC and θ-TaN came within 15% of the lattice's part in published calculations that have that scattering, but W was 4 times as high. Al was about 2 to 3.5 times as high as published even without it. TiN, HfN, TaC and NbC, which were checked for their high values, were 4 to 9 times as high as published lattice parts.", "The strongest bonds set the cubic forces' share, which says little of a loosely held atom.", "The carriers' medians are weighted by the heat that each mode carries, and that of the free path needn't be the product of the other two. These medians follow whichever modes still carry the heat, so more scattering can raise them.", "Branches are counted from the lowest at each wavevector.", "The phonons' mesh has 693 wavevectors, and a listed mode's share of the heat is that of all its equivalent wavevectors together. The modes nearest Γ also stand for the longer waves that the mesh misses, so their shares, and those of the lowest frequencies, depend on the mesh.", "Tunnelling between branches is in the conductivity, and is left out of the shares of the heat and of the medians. Tunnelling isn't calculated again for any figure in grains, with one isotope or without four-phonon scattering.", "The grains' walls are taken to scatter every phonon.", "The heat capacity and the diffusivity too are the vibrations' alone.", "The supercells' electrons are smeared by 0.2 eV, which weakens any anomaly that comes from the Fermi surface.", "Wavevectors q are in the reciprocal axes of the conventional cell.", "The values leave out spin–orbit coupling."], "caution": "Some of these results are doubtful; see the notes after them.", "values": {"conductivity_W_per_m_K": 8.2, "conductivity_by_axis_W_per_m_K": {"a": 7.4, "b": 8.3, "c": 9.0}, "isotopically_pure_conductivity_W_per_m_K": 8.6, "conductivity_in_100_nm_grains_W_per_m_K": 6.2, "lattice_thermal_diffusivity_mm2_per_s": 2.7, "isochoric_heat_capacity_MJ_per_m3_K": 3.09, "heat_carriers": {"median_free_path_nm": 22, "median_speed_km_per_s": 1.9, "median_lifetime_ps": 15, "percent_of_heat_capacity_that_carries_half_the_heat": 3.2}, "frequency_below_which_heat_is_carried_cm-1": {"50%": 91, "90%": 174}, "percent_of_heat_by_frequency_cm-1": {"0 to 40": 10, "40 to 60": 14, "60 to 80": 14, "80 to 100": 20, "100 to 120": 9, "120 to 140": 9, "140 to 160": 8, "160 to 180": 7, "180 to 200": 5, "over 200": 3}, "percent_of_heat_by_branch": {"1": 19, "2": 16, "3": 22, "4": 2, "5": 2, "6": 2, "7 to 36": 37}, "modes_that_carry_the_most_heat": [{"branch": 3, "at": "q = (1/11, 1/7, 1/9)", "equivalent_wavevectors": 8, "frequency_cm-1": 71, "speed_km_per_s": 5.0, "lifetime_ps": 15, "percent_of_heat": 2.1}, {"branch": 3, "at": "q = (0, 1/7, 1/9)", "equivalent_wavevectors": 4, "frequency_cm-1": 60, "speed_km_per_s": 5.3, "lifetime_ps": 18, "percent_of_heat": 1.7}, {"branch": 3, "at": "q = (1/11, 0, 1/9)", "equivalent_wavevectors": 4, "frequency_cm-1": 57, "speed_km_per_s": 5.4, "lifetime_ps": 19, "percent_of_heat": 1.6}, {"branch": 3, "at": "q = (1/11, 0, 0)", "equivalent_wavevectors": 2, "frequency_cm-1": 37, "speed_km_per_s": 5.6, "lifetime_ps": 34, "percent_of_heat": 1.6}, {"branch": 3, "at": "q = (1/11, 1/7, 0)", "equivalent_wavevectors": 4, "frequency_cm-1": 60, "speed_km_per_s": 5.4, "lifetime_ps": 15, "percent_of_heat": 1.4}, {"branch": 3, "at": "q = (0, 1/7, 0)", "equivalent_wavevectors": 2, "frequency_cm-1": 45, "speed_km_per_s": 5.5, "lifetime_ps": 19, "percent_of_heat": 1.2}, {"branch": 3, "at": "q = (0, 0, 1/9)", "equivalent_wavevectors": 2, "frequency_cm-1": 41, "speed_km_per_s": 5.6, "lifetime_ps": 20, "percent_of_heat": 1.1}, {"branch": 2, "at": "q = (0, 0, 1/9)", "equivalent_wavevectors": 2, "frequency_cm-1": 24, "speed_km_per_s": 3.3, "lifetime_ps": 56, "percent_of_heat": 1.1}], "heat_capacity_weighted_anharmonic_linewidth_percent_of_frequency": 0.55, "cubic_forces_at_classical_thermal_displacements_percent_of_harmonic": 19, "four_phonon_percent_of_heat_carrying_phonons_scattering": 14, "tunnelling_percent_of_conductivity": 1}, "structure": {"cell": {"a": 4.716, "b": 6.079, "c": 5.207}, "sites": [["W", "8d", 0.244, 0.1232, 0.0811], ["C", "4c", 0, 0.3788, 0.25]], "relaxed_in": "r²SCAN", "starting_structure": "a calculated one from the Materials Project"}, "ground_state": {"method": "r²SCAN", "program": "dft", "energy_above_hull_meV_per_atom": 110, "magnetic_order": "none"}, "notes_on_the_results": {"notes": ["Its phonons live so long that scattering by electrons, which is left out, may well dominate. So the conductivity may be several times too high, and fall too fast with temperature.", "The conductivity would be 21% higher without four-phonon scattering, and unchanged in the relaxation-time approximation.", "Our own correction for the longest sound waves, which phono3py's mesh samples poorly, gives 8% of the conductivity.", "A separate calculation of its harmonic spectrum, by frozen waves, found no imaginary mode at its own wavevectors."]}, "run_times": {"this_property": ["Drawing of randomly displaced supercells: 2 s on 4 vCPUs (AMD EPYC).", "r²SCAN single point, 122 runs: from 14 s (36 atoms, 40 k-points) to 91 s (60 atoms, 80 k-points) on 16 vCPUs (AMD EPYC), summing to 65 min.", "phono3py and FourPhonon, phonon Boltzmann transport with three-phonon scattering and randomly sampled four-phonon processes, after a fit of force constants to given forces (12 atoms, 693 three-phonon q-points): 3.7 min on 16 vCPUs (Intel Xeon).", "Together these used 18 vCPU-hours."]}}